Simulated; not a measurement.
{"formula": "LiH", "space_group": "Fm-3m", "property": "a first look at the mean thermal expansion and, from orthorhombic up, each axis's", "method": {"name": "quasi-harmonic phonons in a learned potential, starting from the crystal as relaxed in r²SCAN", "program": "the learned potential PET-OMAD", "settings": {"potential": "PET-OMAD"}, "run_in": "PET-OMAD", "by_quantity": ["Grüneisen parameter, linear thermal expansion: PET-OMAD, quasi-harmonic to first order, on a structure that the potential relaxed and DFT didn't, at 300 K", "heat capacity: PET-OMAD, quasi-harmonic to first order, at constant pressure, on a structure that the potential relaxed and DFT didn't, at 300 K"], "in_general": "The potential, not DFT, relaxes the crystal, whose phonons are calculated with it pulled and pushed. Grüneisen's relation gives the expansion, at the volume of 0 K. A potential's phonons can change erratically with strain. Which axis expands most is often wrong. The potential gives the forces and stresses. Our own scripts relax the crystal and take its compliance and force constants by finite differences, phonopy interpolates those, and the scripts sum over the modes.", "caveats": ["This first-order formula was chosen here over the full quasi-harmonic one because it matched measured expansions better, and this crystal may have been among those compared."]}, "caution": "Some of these results are doubtful; see the notes after them.", "structure": {"cell": {"a": 4.006}, "sites": [["Li", "4a", 0, 0, 0], ["H", "4b", 0.5, 0.5, 0.5]], "relaxed_in": "r²SCAN", "starting_structure": "a measured one, of the deuterated compound, from the Crystallography Open Database"}, "values": {"mean_linear_thermal_expansion_at_300_K_by_a_learned_potential_in_10⁻⁶/K": 25.4, "mean_linear_thermal_expansion_from_300_to_1000_K_by_a_learned_potential_in_10⁻⁶/K": null, "mean_Grüneisen_parameter_at_300_K_by_a_learned_potential": 1.31, "thermal_pressure_coefficient_at_300_K_by_a_learned_potential_in_MPa/K": 3.77, "Reuss_bulk_modulus_at_300_K_by_a_learned_potential_in_GPa": null, "heat_capacity_at_constant_pressure_at_300_K_by_a_learned_potential_in_J/(K·mol_of_atoms)": 14.7, "thermal_expansion_along_a_at_300_K_by_a_learned_potential_in_10⁻⁶/K": 25.4, "thermal_expansion_along_b_at_300_K_by_a_learned_potential_in_10⁻⁶/K": 25.4, "thermal_expansion_along_c_at_300_K_by_a_learned_potential_in_10⁻⁶/K": 25.4}, "notes_on_the_results": {"notes": ["Thermal expansion, quasi-harmonic to first order, in the learned potential PET-OMAD, which learned PBEsol. The potential itself relaxed the crystal, to 7.81 Å³ per atom, and every value here is for that structure, which DFT didn't relax. The phonons are on a dense mesh, with the crystal pulled and pushed a little. It leaves out electrons, spins, defects, melting and other changes of phase, and any anharmonicity beyond the modes' shift with strain.", "At 300 K the mean linear coefficient is 25.4 × 10⁻⁶/K. The mean coefficient is 6.1 at 100 K, 17.7 at 200 K, 30.3 at 400 K, 33.4 at 500 K and 36.7 at 700 K. By 1000 K its mean length has changed by over 1.7%, beyond which this first-order theory isn't trusted. At face value, and if the crystal stays solid, it gives an average of 34.9 from 300 to 1000 K, which isn't counted as a result. The modes and the stiffness are kept as at 0 K, so a real crystal's coefficient usually rises further when hot.", "At 300 K the coefficient is the mean Grüneisen parameter, 1.31, times the heat capacity, 2.89 J/(K cm³), over three times the bulk modulus, 49.5 GPa by Reuss's bound, all at the volume that zero-point motion gives at 0 K. The first two multiply to the thermal pressure coefficient, by which the pressure rises at fixed volume: 3.77 MPa/K.", "The lower half of the modes, at 313 cm⁻¹ on average and with 98% of their kinetic energy on Li, have a Grüneisen parameter of 1.39, and add 19.5 × 10⁻⁶/K to the mean coefficient. For the upper half (829 cm⁻¹, 98% on H) those are 1.09 and 5.9.", "Zero-point motion changes the static crystal's volume by +5.37%, and warming to 300 K by a further +1.07%. The bulk modulus, 39.8 GPa in the static crystal, rises with that, where a crystal's usually falls. So the 51.5 GPa that it comes to when warm isn't counted as a result, and the coefficients, which are divided by it, are less sure. The heat capacity at 300 K is 14.3 J/(K·mol of atoms) at constant volume, and 14.7 at constant pressure."]}, "run_times": {"this_calculation": ["The learned potential PET-OMAD, relaxation (2 atoms): 9 s on 4 vCPUs (AMD EPYC).", "The learned potential PET-OMAD, relaxation, and quasi-harmonic phonons in supercells (2-atom unit cell): 27 s on 4 vCPUs (AMD EPYC).", "Together these used 2.4 vCPU-minutes."]}}